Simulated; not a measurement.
{"formula": "CuAgZn2", "space_group": "I-4m2", "property": "electric field gradients and quadrupole couplings", "method": {"name": "r²SCAN", "program": "dft", "known_error": "In our tests on 74 crystals, 83 quadrupole couplings of various elements lay typically 10% from the measured ones, and within 25% four times in five, though small ones can be far off."}, "notes": ["The gradients are for atoms at rest. Vzz is the tensor's principal value of largest size. A coupling is the size of eQVzz/h, for the isotope's tabulated quadrupole moment Q (Stone, IAEA, INDC(NDS)-0833, 2021). A site's number counts its element's sites in the structure's order."], "caution": "Some of these results are doubtful; see the notes after them.", "structure": {"cell": {"a": 3.735, "c": 8.058}, "sites": [["Cu", "2a", 0, 0, 0], ["Ag", "2c", 0, 0.5, 0.25], ["Zn", "2b", 0, 0, 0.5], ["Zn", "2d", 0, 0.5, 0.75]], "relaxed_in": "r²SCAN", "starting_structure": "a calculated one from the Alexandria database"}, "values": {"sites": {"Cu": {"Vzz_1e21_V_per_m2": -1.8, "asymmetry": 0.0, "Vzz_axis": "along c", "isotope": "63Cu", "quadrupole_coupling_size_MHz": 9.57, "highest_NQR_line_MHz": 4.78}, "Ag": {"Vzz_1e21_V_per_m2": -4.09, "asymmetry": 0.0}, "Zn1": {"Vzz_1e21_V_per_m2": 0.44, "asymmetry": 0.0, "isotope": "67Zn", "quadrupole_coupling_size_MHz": 1.3, "highest_NQR_line_MHz": 0.391}, "Zn2": {"Vzz_1e21_V_per_m2": 0.67, "asymmetry": 0.0, "isotope": "67Zn", "quadrupole_coupling_size_MHz": 1.98, "highest_NQR_line_MHz": 0.595}}}, "ground_state": {"method": "r²SCAN", "program": "dft", "energy_above_hull_meV_per_atom": 64, "magnetic_order": "none"}, "notes_on_the_results": {"notes": ["By Löwdin's projections, Cu's d orbitals hold 9.84 electrons, and dxy + dx²−y² − (dxz + dyz)/2 − dz² is −0.01, with z along the axis of Vzz. These counts move charge from anions to cations, so they compare only between sites with like neighbours, and to about 0.03 electron. A positive imbalance makes Vzz more positive, but uneven p orbitals, which aren't counted, often outweigh it.", "At Ag, Zn1 and Zn2, a coarser mesh of k-points may change the gradient by up to a quarter, or by 0.04 × 10²¹ V/m² where it is small.", "The remaining notes are on the crystal's structure and ground state.", "Another structure of this formula, one from Alexandria in space group P4/mmm, lies 39 meV per atom below the crystal."]}, "run_times": {"this_property": ["r²SCAN single point with electric field gradients (4 atoms, 18,000 k-points): 37 s on 16 vCPUs (Intel Xeon).", "r²SCAN single point with electric field gradients (4 atoms, 7,776 k-points): 27 s on 4 vCPUs (AMD EPYC).", "r²SCAN single point (4 atoms, 3,888 k-points): 29 s on 4 vCPUs (Intel Xeon).", "Together these used 14 vCPU-minutes."]}}